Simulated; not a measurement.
{"formula": "La6MnSn2S14", "space_group": "P3", "property": "Mössbauer parameters", "of": {"nucleus": "119Sn"}, "method": {"name": "r²SCAN", "program": "dft", "known_error": "In our tests its isomer shifts missed 27 measured ones by 0.12 mm/s on average, and its splittings were typically a quarter off, and too large for tin(II)."}, "notes": ["The parameters are for atoms at rest. The splitting has the sign of eQVzz, for the excited nucleus's tabulated quadrupole moment Q of −132 mb (Stone, IAEA, INDC(NDS)-0833, 2021). A site's number counts its element's sites in the structure's order.", "The hyperfine field rests on the calculated magnetic order, leaves out its orbital and dipolar parts, and isn't given as a value. At Sb in Pd₂MnSb it was 15% too large (Phys. Rev. C 13, OSTI 7362589).", "The isomer shift is against CaSnO₃ or SnO₂, from the density at the nucleus by a straight line that is fitted to measured shifts. How well it ranks similar crystals hasn't been tested.", "Spin–orbit coupling is left out, which can move the gradients at and beside Sn. In our tests it moved some heavy elements' by next to nothing, and Bi's in Bi₂Se₃ by over half.", "The gradients are those of the magnetic state, whose order, uneven filling of the orbitals or slight distortion can give a site a gradient or an asymmetry that the structure's symmetry forbids.", "The remaining notes are on the crystal's structure and ground state.", "r²SCAN can choose the wrong magnetic order, or give one to a crystal that really has none."], "caution": "The crystal's structure or ground state is in some doubt; see the notes after the results.", "structure": {"cell": {"a": 10.364, "c": 6.049}, "sites": [["La", "3d", 0.1338, 0.3559, 0], ["La", "3d", 0.3574, 0.2248, 0.4959], ["Mn", "1a", 0, 0, 0.7218], ["Sn", "1b", "1/3", "2/3", 0.578], ["Sn", "1c", "2/3", "1/3", 0.0705], ["S", "1b", "1/3", "2/3", 0.189], ["S", "1c", "2/3", "1/3", 0.6822], ["S", "3d", 0.092, 0.2451, 0.484], ["S", "3d", 0.092, 0.5755, 0.7424], ["S", "3d", 0.2444, 0.1501, 0.9539], ["S", "3d", 0.5145, 0.0924, 0.2362]], "relaxed_in": "r²SCAN", "starting_structure": "a guess, made by putting other elements into another crystal's structure, and relaxing or resizing it with learned potentials"}, "values": {"sites": {"Sn1": {"isomer_shift_mm_per_s": 1.32, "quadrupole_splitting_mm_per_s": 0.28, "Vzz_1e21_V_per_m2": -3.38, "asymmetry": 0, "Vzz_axis": "along c (towards a neighbouring S)", "contact_hyperfine_field_T": null}, "Sn2": {"isomer_shift_mm_per_s": 1.32, "quadrupole_splitting_mm_per_s": 0.35, "Vzz_1e21_V_per_m2": -4.2, "asymmetry": 0, "Vzz_axis": "along c (towards a neighbouring S)", "contact_hyperfine_field_T": null}}, "mean_isomer_shift_mm_per_s": 1.32}, "ground_state": {"method": "r²SCAN", "program": "dft", "energy_above_hull_meV_per_atom": 0, "magnetic_order": "ferromagnetic", "kind_of_order_is_decided_in_this_method": false}, "notes_on_the_results": {"notes": ["At Sn1 the calculation gives a contact hyperfine field of +1.5 T, counted as positive along the crystal's net spin moment.", "At Sn2 the calculation gives a contact hyperfine field of +0.9 T, counted as positive along the crystal's net spin moment.", "By Löwdin's projections, Sn1's valence shell holds 1.14 s and 1.99 p electrons, of which the p orbital along the axis of Vzz holds 0.67 electrons, and the two across it 0.66 each on average; Sn2's valence shell holds 1.14 s and 1.99 p electrons, of which the p orbital along the axis of Vzz holds 0.67 electrons, and the two across it 0.66 each on average. These counts move charge from anions to cations, so they compare only between sites with like neighbours, and to about 0.03 electron. So small an imbalance says little about the gradient. In a few test crystals an s electron was worth about +3.6 mm/s of shift, and a p electron −0.4.", "The remaining notes are on the crystal's structure and ground state.", "The magnetic order is undecided, since the lowest states are too close to rank with confidence.", "The gap depends on the order: in r²SCAN and on the same k-points, another state, with opposed spins and no net moment, has a gap that is 0.14 eV wider.", "Without a U, the gap in r²SCAN of a compound with moments on an open d shell can be several times too narrow."]}, "run_times": {"this_property": ["r²SCAN single point with electric field gradients (23 atoms, 72 k-points, spin-polarised): 37 s on 16 vCPUs (AMD EPYC).", "r²SCAN single point (23 atoms, 72 k-points, spin-polarised): 41 s on 16 vCPUs (AMD EPYC).", "Together these used 21 vCPU-minutes."]}}